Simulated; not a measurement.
{"material": "amorphous Ti₄₉Ta₂₃Ge₂₀Nb₈ oxide", "nominal_atomic_percent": {"Ge": 6.34, "Nb": 2.54, "O": 68.3, "Ta": 7.29, "Ti": 15.53}, "how_its_cells_were_made": "The learned potential PET-MAD-S 1.6 cooled 6 melts of about 101 atoms (starting temperature 3000 to 3300 K) at 66 to 73 K/ps, with its pressure corrected to DFT's, to 45% of their starting temperature, and then to 300 K in a few ps. VASP, in r²SCAN+rVV10 without spin, then relaxed each glass's atoms and volume at 0 K. Springs kept the hot anions from pairing. So fast a quench leaves more disorder than a real glass has, and the composition may really crystallise or unmix.", "cell": "Number 5 of 6. One cell's values scatter about the glass's.", "atoms_in_the_cell": {"Ge": 7, "Nb": 2, "O": 71, "Ta": 8, "Ti": 16}, "structure": {"method": "A learned potential's quench, last relaxed in r²SCAN+rVV10 by our DFT code.", "cubic_cell_side_angstrom": 11.008, "positions_angstrom": {"Ge": [[9.77, 7.25, 10.49], [4.46, 6.86, 8.42], [7.48, 7.89, 5.28], [5.26, 6.42, 3.85], [0.43, 9.47, 4.71], [7.32, 2.85, 6.99], [10.82, 0.63, 8.55]], "Nb": [[8.35, 2.31, 3.53], [0.24, 0.44, 2.32]], "O": [[3.19, 6.82, 7.26], [9.14, 7.02, 8.89], [0.47, 7.62, 10.53], [0.65, 2.99, 5.58], [7.44, 5.16, 9.79], [5.14, 0.53, 3.96], [0.56, 7.57, 7.81], [6.08, 7.82, 0.0], [8.48, 9.39, 8.24], [1.5, 5.8, 5.31], [1.27, 8.13, 4.02], [1.92, 10.53, 2.16], [7.27, 4.74, 7.05], [1.26, 4.04, 0.65], [2.43, 1.57, 0.57], [6.43, 2.72, 8.61], [1.75, 5.58, 9.38], [8.46, 7.24, 6.59], [6.12, 7.37, 8.09], [6.29, 2.55, 3.02], [6.15, 5.03, 3.31], [1.85, 9.85, 10.54], [7.03, 9.53, 5.51], [2.68, 1.16, 7.66], [9.21, 0.81, 9.16], [5.96, 7.01, 5.31], [8.33, 3.04, 5.26], [2.41, 4.2, 7.1], [3.02, 2.19, 5.04], [3.72, 0.35, 9.82], [4.85, 5.3, 0.65], [8.86, 8.38, 0.43], [7.96, 6.15, 1.5], [10.05, 5.56, 0.02], [1.34, 1.91, 2.87], [10.03, 1.68, 3.33], [0.02, 9.84, 8.6], [10.99, 0.97, 6.87], [8.78, 4.02, 2.38], [3.57, 6.69, 3.76], [9.07, 2.96, 7.55], [7.29, 0.25, 10.51], [2.35, 6.51, 1.35], [0.81, 1.69, 9.47], [10.86, 6.26, 2.59], [6.63, 3.48, 0.48], [10.5, 10.08, 3.36], [1.91, 4.45, 3.3], [10.23, 9.06, 5.87], [7.38, 0.89, 7.05], [4.23, 4.34, 4.93], [10.37, 0.42, 0.7], [7.93, 1.32, 1.7], [5.91, 2.36, 5.84], [7.6, 0.68, 4.14], [10.81, 5.07, 7.35], [3.86, 8.93, 1.16], [9.59, 5.15, 4.82], [8.22, 7.45, 3.71], [4.94, 5.19, 8.68], [4.01, 3.16, 2.42], [1.57, 10.72, 5.16], [4.64, 10.85, 6.31], [4.86, 0.46, 1.23], [6.98, 9.73, 2.2], [9.16, 2.98, 10.83], [5.6, 7.39, 2.41], [2.83, 9.3, 8.07], [3.94, 3.11, 10.0], [3.72, 7.43, 9.93], [5.68, 10.15, 8.58]], "Ta": [[7.2, 7.99, 1.41], [9.17, 5.79, 3.13], [5.62, 3.91, 9.8], [7.41, 10.8, 8.67], [1.75, 6.41, 3.41], [6.28, 0.46, 2.41], [10.09, 3.85, 6.23], [3.14, 10.62, 0.72]], "Ti": [[8.43, 4.51, 0.28], [3.97, 10.66, 7.98], [4.29, 7.23, 0.66], [2.64, 1.83, 9.71], [5.52, 4.07, 1.88], [1.62, 5.81, 7.51], [8.81, 1.2, 0.04], [9.9, 8.34, 7.5], [4.74, 2.66, 4.45], [2.19, 3.11, 1.91], [1.66, 1.26, 6.11], [2.41, 4.09, 5.29], [1.45, 8.77, 9.16], [7.5, 6.17, 8.08], [1.17, 5.74, 0.04], [6.25, 0.18, 5.54]]}}, "density": {"method": "The volume that VASP's r²SCAN+rVV10 gave after the learned potential's quench.", "known_error": "It was 4% from the measured density (root mean square) in 45 oxide glasses and dense films.", "g_per_cm3": 5.03}, "thermal_conductivity": {"method": "Calculated by the harmonic theory of Allen and Feldman, in r²SCAN+rVV10 without spin, by our plane-wave PAW DFT code. That relaxed the cell's atoms again at its volume, to 0.003 eV/Å, and found its force constants by perturbation theory, at 500 eV and Γ. They were interpolated to 4×4×4 wavevectors, with the long-ranged forces of the Born charges. A mode's diffusivity sums its couplings to the others by the heat flux, and we gave that sum's delta function a Gaussian's standard deviation of 1.1 meV, which is four spacings of the lower half of the modes. The modes have Bose–Einstein statistics, and the structure is frozen at every temperature. Anharmonicity, the long free paths of sound waves, any electrons' heat and a film's interfaces are left out.", "known_error": "It usually reads low, and it failed its check on films. For about 55 bulk oxide glasses at room temperature, it gave a median 0.8 of the measured value, and 0.65 to 1.1 for eight in ten. About a quarter of those were measured as diffusivities, which we multiplied by our own heat capacities. For 19 oxide and nitride films the median was 0.8 too, but that range was 0.5 to 1.6, and it predicted the changes between one laboratory's films no better than assuming none. In–Zn and In–Ga–Zn oxides read 0.45 to 0.75, and no oxide of Hf or Zr could be checked. Other temperatures are nearly unchecked, and the cold values can be much lower still, as Si₃N₄'s was at 100 K.", "at_300_k_w_per_m_k": 0.852, "along_x_y_and_z_at_300_k_w_per_m_k": [0.854, 0.849, 0.854], "by_temperature_w_per_m_k": {"100 K": 0.415, "150 K": 0.58, "200 K": 0.699, "250 K": 0.787, "300 K": 0.852, "400 K": 0.938, "500 K": 0.989, "600 K": 1.02}}, "dielectric_response": {"method": "Perturbation theory in r²SCAN+rVV10 by our DFT code, on a shifted 2×2×2 mesh, with the ions' part from the harmonic modes at Γ. One soft mode can dominate that part in a cell.", "known_error": "These weren't themselves checked against measurements. In 356 oxide cells both constants were a median 2% above those of a method in VASP, whose static constant erred by about 25% against measured oxides. That one was 1.6 to 1.8 times too high for five of nine films with much La or Zr, and only 0.4 to 0.6 of the four highest measured constants, those of Nb₂O₅, SrTa₂O₆, LaLuO₃ and a bismuth borate.", "electronic_dielectric_constant": 4.5, "static_dielectric_constant": 24.2, "mean_born_charges_e": {"Ge": 4.19, "Nb": 6.44, "O": -2.44, "Ta": 6.07, "Ti": 5.17}}, "run_times": ["r²SCAN+rVV10 relaxation, perturbation theory with a field and Allen–Feldman sums in our DFT code (104 atoms): 603 s on 16 vCPUs (AMD EPYC)."]}